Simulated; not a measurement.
{"formula": "Bi2MnS4", "space_group": "Fd-3m", "property": "refractive index and optical absorption", "method": {"name": "r²SCAN+rVV10 by independent particles, moved to HSE06's gap, without excitons, local fields, phonons or spin–orbit coupling", "program": "dft", "known_error": "We have no test on magnets, and in our tests on 54 other crystals with direct gaps over 1.2 eV, it missed the refractive index measured below the gap by 3% on average."}, "notes": ["In a magnet one shift for all transitions is crude, and those within an ion's own shell, which colour many such crystals, are missing. If p, d or f levels of Bi form a band edge, spin–orbit coupling mixes them, which can brighten a weak or forbidden transition, though not one that parity forbids.", "Spin–orbit coupling, which is left out, narrows the band gap by an estimated 0.38 eV, and may move the onsets by as much. A solar cell's efficiency could be far from this one.", "The onsets share the error of HSE06's gap. In our tests on 44 magnetic insulators of 3d metals, HSE06 missed the measured gap, mostly an edge of absorption, by 0.7 eV on average, and was usually too wide.", "The remaining notes are on the crystal's structure and ground state.", "Without spin–orbit coupling, the gap in r²SCAN+rVV10 of a compound of Pb, Bi or Po can be far wider than the real one, as it is in PbTe and Bi₂Te₃.", "With spin–orbit coupling a gap in r²SCAN+rVV10 is usually too narrow, so it needn't be nearer the real one than the gap without.", "r²SCAN+rVV10 can choose the wrong magnetic order, or give one to a crystal that really has none."], "caution": "Some of these results are doubtful; see the notes after them.", "values": {"refractive_index_at_long_wavelengths": 3.05, "electronic_permittivity": 9.3, "refractive_index_at_589_nm": 3.46, "abbe_number": null, "onset_of_direct_absorption_at_1_per_μm_eV": 2.65, "onset_above_band_gap_eV": 0.43, "onset_of_direct_absorption_at_10_per_μm_eV": 2.83, "direct_absorption_at_589_nm_per_μm": 0, "efficiency_of_an_ideal_solar_cell_0.5_μm_thick_by_direct_absorption_percent": 7.8}, "structure": {"origin_choice": 2, "cell": {"a": 11.227}, "sites": [["Bi", "16c", 0, 0, 0], ["Mn", "8b", 0.375, 0.375, 0.375], ["S", "32e", 0.2505, 0.2505, 0.2505]], "relaxed_in": "r²SCAN+rVV10", "starting_structure": "a calculated one from the Alexandria database"}, "ground_state": {"method": "r²SCAN+rVV10", "program": "dft", "energy_above_hull_meV_per_atom": 49, "magnetic_order": "antiferromagnetic"}, "notes_on_the_results": {"notes": ["Every transition is moved up by 0.50 eV, which makes the least direct gap 2.63 eV, as in HSE06. The band gap in HSE06 is 2.22 eV, and without phonons nothing is absorbed between the two.", "The transition across r²SCAN+rVV10's least direct gap, at L, is weak: its Kane energy 2|p|²/m is 0.48 eV, as a mean over polarisations. The first transition at that point whose mean Kane energy is 1 eV or more lies 0.35 eV higher.", "Up to 10 eV, the mean ε₂, smoothed by 0.1 eV, has peaks of 26 at 4.4 eV and 3.9 at 9.4 eV.", "The index rises by 0.4964 from 656 to 486 nm, for an Abbe number of 5.0, which doesn't count, since the crystal absorbs at or near those wavelengths.", "Sunlight (AM1.5G) offers 10.3 mA/cm² above the band gap of 2.22 eV, of which a film 500 nm thick on a mirror, with no reflection at its front, absorbs 4.5 by direct transitions. With only the radiative loss of a perfect absorber with that gap, a film's efficiency would be 7.8%. With so indirect a gap a real film also absorbs with a phonon's help, as silicon does, and could be far more efficient.", "The remaining notes are on the crystal's structure and ground state.", "Another structure of this formula, one built by analogy with a form of MnSb₂S₄, in space group C2/m, lies 49 meV per atom below the crystal."]}, "run_times": {"this_property": ["HSE06 single point with band energies (14 atoms, 3×3×3 k-mesh, bands at 4 k-points, spin-polarised): 60 s on 16 vCPUs (AMD EPYC).", "PBEsol+U single point (14 atoms, 2×2×2 k-mesh, spin-polarised): 7 s on 4 vCPUs (AMD EPYC).", "HSE06 single point (14 atoms, 3×3×3 k-mesh, spin-polarised): 25 s on 16 vCPUs (AMD EPYC).", "r²SCAN+rVV10 single point with independent-particle optics (14 atoms, 5×5×5 k-mesh, 144 bands, k·p interpolation between the k-points, spin-polarised): 88 s on 4 vCPUs (AMD EPYC).", "r²SCAN+rVV10 single point with independent-particle optics (14 atoms, 5×5×5 k-mesh, 1 k-point for the optics, 35 empty bands, spin-polarised): 85 s on 4 vCPUs (AMD EPYC).", "Together these used 35 vCPU-minutes."]}}